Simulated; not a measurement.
{"formula": "GaN", "space_group": "P6_3mc", "property": "the optical frequencies, with the atoms that move in each", "method": {"name": "lattice dynamics at Γ, starting from the crystal as relaxed in AM05", "program": "VASP 6.6.1", "run_in": "AM05", "as_run": ["VASP calculated the vibrations at Γ from displacements in AM05, for the relaxed crystal."], "in_general": "The harmonic frequencies at the zone centre of the primitive cell are calculated in the ground state's own method and magnetic order, for a metal or an insulator. They leave out the longitudinal shift, anharmonicity and the rest of the zone, so they can't show that a crystal is stable. Against 15 or more crystals' measurements, r²SCAN's and HSE06's highest frequency was typically 2 or 3% off, more if soft. Our DFT code gives the force constants, or VASP the forces on displaced atoms, from which our own scripts take them. The scripts impose the crystal's symmetry and the acoustic sum rule, and find the modes."}, "notes": ["VASP calculated the vibrations at Γ from displacements in AM05, for the relaxed crystal."], "structure": {"cell": {"a": 3.186, "c": 5.188}, "sites": [["Ga", "2b", "1/3", "2/3", 0], ["N", "2b", "1/3", "2/3", 0.3768]], "relaxed_in": "AM05", "starting_structure": "a calculated one from the Materials Project"}, "values": {"lowest_optical_vibration_at_Γ_in_cm⁻¹": 137, "highest_vibration_at_Γ_without_the_longitudinal_shift_in_cm⁻¹": 678}, "notes_on_the_results": {"notes": ["Optical vibrations at Γ in cm⁻¹, each with the element that has the largest share of its kinetic energy: 137 (×2, 88% Ga), 326 (100% Ga), 520 (83% N), 543 (×2, 83% N), 552 (×2, 88% N), 678 (100% N). In a polar crystal these are the transverse frequencies.", "Each element's frequency in cm⁻¹, if one of its atoms moved in every primitive cell, all in step, with the other atoms held, as a root mean square over sites and directions: Ga 244 and N 535. That leaves out the forces between an atom and its own copies, the nearest 3.2 Å away, so an atom that moved alone could be far faster. The root mean square of all the frequencies at Γ, with the three acoustic ones as zero, is 416 cm⁻¹."]}, "run_times": {"this_calculation": ["VASP, AM05 forces in one displaced cell for Γ phonons, 4 runs (4 atoms, 486 k-points): 18 to 30 s each on 16 vCPUs, summing to 98 s."]}}